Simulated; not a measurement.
{"material": "amorphous Zn₅₅Ga₂₈Zr₁₇ oxide", "nominal_atomic_percent": {"Ga": 12.12, "O": 56.71, "Zn": 23.81, "Zr": 7.36}, "how_its_cells_were_made": "The learned potential PET-MAD-S 1.6 cooled 6 melts of about 99 atoms (starting temperature 3000 to 3200 K) at 66 to 71 K/ps, with its pressure corrected to DFT's, to 45% of their starting temperature, and then to 300 K in a few ps. VASP, in r²SCAN+rVV10 without spin, then relaxed each glass's atoms and volume at 0 K. Springs kept the hot anions from pairing. So fast a quench leaves more disorder than a real glass has, and the composition may really crystallise or unmix.", "cell": "Number 5 of 6. One cell's values scatter about the glass's.", "atoms_in_the_cell": {"Ga": 12, "O": 56, "Zn": 24, "Zr": 7}, "structure": {"method": "A learned potential's quench, last relaxed in r²SCAN+rVV10 by our DFT code.", "cubic_cell_side_angstrom": 10.556, "positions_angstrom": {"Ga": [[5.95, 3.2, 10.54], [10.45, 2.23, 4.54], [8.66, 8.11, 0.98], [3.52, 10.0, 7.54], [9.72, 0.58, 10.53], [6.92, 9.29, 6.36], [0.5, 3.4, 10.01], [5.26, 4.13, 3.13], [6.89, 1.41, 8.22], [9.5, 10.49, 7.23], [5.8, 1.46, 5.45], [7.93, 0.25, 3.53]], "O": [[3.78, 7.27, 4.43], [0.63, 3.45, 8.18], [2.42, 0.55, 2.88], [0.61, 3.29, 2.99], [3.02, 8.96, 8.99], [9.01, 5.51, 7.6], [8.49, 9.12, 3.18], [5.08, 9.47, 6.77], [7.07, 4.66, 10.27], [7.2, 7.22, 1.78], [6.33, 0.2, 2.5], [3.59, 6.84, 6.83], [1.64, 2.09, 5.19], [5.73, 9.72, 9.82], [9.42, 8.8, 6.42], [4.64, 5.32, 1.71], [6.25, 2.76, 4.26], [2.35, 5.68, 9.52], [5.67, 2.84, 1.74], [9.42, 6.44, 4.24], [10.03, 1.27, 6.19], [7.22, 0.27, 5.27], [0.25, 7.91, 9.28], [1.41, 5.53, 4.52], [6.31, 8.23, 4.83], [3.69, 3.15, 3.39], [8.22, 7.53, 9.75], [7.85, 2.9, 7.83], [2.93, 3.93, 6.68], [7.02, 7.59, 7.23], [4.43, 0.52, 4.56], [0.71, 6.61, 6.89], [9.11, 1.6, 3.38], [0.75, 0.15, 0.83], [4.4, 3.46, 9.6], [2.05, 2.9, 0.33], [5.38, 1.82, 7.19], [8.51, 9.94, 0.6], [10.46, 4.94, 0.3], [8.62, 4.56, 2.54], [1.96, 5.8, 1.86], [4.57, 8.54, 2.17], [7.71, 10.36, 7.81], [2.78, 0.98, 8.22], [4.01, 0.6, 0.74], [9.51, 3.7, 5.26], [6.78, 1.69, 10.02], [2.46, 9.46, 6.07], [1.07, 8.54, 3.97], [4.96, 7.22, 10.03], [2.19, 8.35, 0.83], [9.61, 2.41, 0.07], [6.03, 5.48, 4.21], [10.37, 0.15, 8.83], [5.78, 5.12, 7.23], [10.14, 7.2, 1.61]], "Zn": [[1.75, 5.12, 7.69], [7.7, 6.14, 3.36], [9.72, 8.38, 4.42], [3.61, 6.96, 8.71], [2.29, 0.33, 4.79], [4.46, 9.13, 4.83], [1.27, 9.64, 9.58], [3.36, 1.77, 9.87], [9.98, 5.47, 5.83], [1.87, 2.25, 7.13], [8.67, 4.05, 0.69], [3.21, 4.56, 0.51], [1.31, 1.85, 1.86], [4.6, 3.63, 7.59], [6.72, 0.15, 0.58], [6.4, 8.64, 2.9], [1.38, 9.45, 2.26], [7.37, 4.72, 8.23], [3.58, 6.82, 2.53], [9.56, 2.97, 7.15], [6.08, 6.14, 0.61], [6.5, 8.17, 9.04], [2.47, 3.85, 4.7], [8.06, 3.27, 3.9]], "Zr": [[2.0, 7.42, 5.45], [5.44, 6.57, 5.91], [4.44, 1.32, 2.62], [9.3, 7.39, 8.0], [4.13, 9.1, 0.3], [0.17, 5.29, 2.85], [1.02, 6.76, 0.19]]}}, "density": {"method": "The volume that VASP's r²SCAN+rVV10 gave after the learned potential's quench.", "known_error": "It was 4% from the measured density (root mean square) in 45 oxide glasses and dense films.", "g_per_cm3": 5.56}, "thermal_conductivity": {"method": "Calculated by the harmonic theory of Allen and Feldman, in r²SCAN+rVV10 without spin, by our plane-wave PAW DFT code. That relaxed the cell's atoms again at its volume, to 0.003 eV/Å, and found its force constants by perturbation theory, at 500 eV and Γ. They were interpolated to 4×4×4 wavevectors, with the long-ranged forces of the Born charges. A mode's diffusivity sums its couplings to the others by the heat flux, and we gave that sum's delta function a Gaussian's standard deviation of 1 meV, which is four spacings of the lower half of the modes. The modes have Bose–Einstein statistics, and the structure is frozen at every temperature. Anharmonicity, the long free paths of sound waves, any electrons' heat and a film's interfaces are left out.", "known_error": "It usually reads low, and it failed its check on films. For about 55 bulk oxide glasses at room temperature, it gave a median 0.8 of the measured value, and 0.65 to 1.1 for eight in ten. About a quarter of those were measured as diffusivities, which we multiplied by our own heat capacities. For 19 oxide and nitride films the median was 0.8 too, but that range was 0.5 to 1.6, and it predicted the changes between one laboratory's films no better than assuming none. In–Zn and In–Ga–Zn oxides read 0.45 to 0.75, and no oxide of Hf or Zr could be checked. Other temperatures are nearly unchecked, and the cold values can be much lower still, as Si₃N₄'s was at 100 K.", "at_300_k_w_per_m_k": 0.861, "along_x_y_and_z_at_300_k_w_per_m_k": [0.786, 0.872, 0.925], "by_temperature_w_per_m_k": {"100 K": 0.493, "150 K": 0.646, "200 K": 0.746, "250 K": 0.814, "300 K": 0.861, "400 K": 0.918, "500 K": 0.948, "600 K": 0.967}}, "dielectric_response": {"method": "Perturbation theory in r²SCAN+rVV10 by our DFT code, on a shifted 2×2×2 mesh, with the ions' part from the harmonic modes at Γ. One soft mode can dominate that part in a cell.", "known_error": "These weren't themselves checked against measurements. In 356 oxide cells both constants were a median 2% above those of a method in VASP, whose static constant erred by about 25% against measured oxides. That one was 1.6 to 1.8 times too high for five of nine films with much La or Zr, and only 0.4 to 0.6 of the four highest measured constants, those of Nb₂O₅, SrTa₂O₆, LaLuO₃ and a bismuth borate.", "electronic_dielectric_constant": 4.07, "static_dielectric_constant": 15.2, "mean_born_charges_e": {"Ga": 2.93, "O": -2.16, "Zn": 2.15, "Zr": 4.9}}, "run_times": ["r²SCAN+rVV10 relaxation, perturbation theory with a field and Allen–Feldman sums in our DFT code (99 atoms): 686 s on 16 vCPUs (AMD EPYC)."]}